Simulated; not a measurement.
{"formula": "LaAsO4", "space_group": "I4_1/a", "property": "surface energy and band edges", "of": {"face": "(1 0 1)", "termination": "La, with O at 0.21 Å beneath it as cut"}, "method": {"name": "r²SCAN on a slab, with HSE06 for the band edges that are marked so", "program": "dft", "known_error": "In our tests on ten faces, ionisation energies were on average 0.4 eV off in HSE06 and 0.8 in r²SCAN, and up to 1.1 and 1.7 too low (MgO), and seven faces' affinities 0.3 and 0.4 eV off on average, and up to 0.9 and 1.2; the surface energy is untested."}, "notes": ["The band edges are the crystal's own, and leave out the face's states in the gap.", "The cut breaks 17.8 La–O (2.51 to 2.54 Å) bonds per nm², for the two new faces together.", "The slab is bare and stoichiometric. A learned potential (PET-OMat) chose its cut and starting positions, from which r²SCAN relaxed it, with its middle held. A reconstruction may have been missed.", "The remaining notes are on the crystal's structure and ground state.", "A real form can lie above another if it is made at high pressure or temperature. DFT can also misrank two forms, as r²SCAN puts rutile above anatase, and hcp Co above bcc.", "The gap in r²SCAN is typically 20 to 30% too narrow, by our tests."], "caution": "The crystal's structure or ground state is in some doubt; see the notes after the results.", "structure": {"origin_choice": 2, "cell": {"a": 5.189, "c": 11.881}, "sites": [["La", "4a", 0, 0.25, 0.125], ["As", "4b", 0, 0.25, 0.625], ["O", "16f", 0.129, 0.0061, 0.7014]], "relaxed_in": "r²SCAN", "starting_structure": "a calculated one from the Materials Project", "slab": {"atoms": 60, "thickness_A": 23.8, "surface_cell": {"a": 5.19, "b": 6.98, "gamma": 111.8}}}, "values": {"surface_energy_J_per_m2": 1.0, "ionisation_energy_eV": 5.89, "electron_affinity_eV": 0.95, "ionisation_energy_hse06_eV": 6.68, "electron_affinity_hse06_eV": 0.4, "gap_at_face_eV": 4.71, "filled_surface_states_above_valence_top_eV": 0.24, "tensile_surface_stress_averaged_over_directions_N_per_m": 0.8, "outer_atoms_move_out_from_slab_middle_A": {"La": -0.27}}, "ground_state": {"method": "r²SCAN", "program": "dft", "energy_above_hull_meV_per_atom": 8, "magnetic_order": "none"}, "notes_on_the_results": {"notes": ["The remaining notes are on the crystal's structure and ground state.", "The crystal lies 8 meV per atom above another structure of this formula, one from the Materials Project in space group P2_1/c."]}, "run_times": {"this_property": ["The learned potential PET-OMat, first guess at the structure, which DFT may not use (12 atoms): 12 s on 4 vCPUs (Intel Xeon).", "The learned potential PET-OMat, screening and relaxations of candidate slabs, 3 runs (at most 128 atoms): from 88 s (1 face) to 9.1 min (13 faces) on 16 vCPUs (Intel Xeon), summing to 13 min.", "r²SCAN relaxation in a fixed cell, 6 runs (cell with vacuum): from 15 s (24 atoms, 16 k-points, 5 steps) to 47 s (72 atoms, 9 k-points, 7 steps) on 16 vCPUs (AMD EPYC), summing to 2.8 min.", "r²SCAN single point, 6 runs: from 9 s (12 atoms, 80 k-points) to 25 s (36 atoms, 6 k-points, cell with vacuum) on 4 vCPUs (AMD EPYC), summing to 91 s.", "r²SCAN single point, 6 runs (cell with vacuum): from 13 s (48 atoms, 9 k-points) to 34 s (36 atoms, 12 k-points) on 16 vCPUs, summing to 2.0 min.", "r²SCAN single point with band energies, 3 runs (cell with vacuum): from 41 s (36 atoms, 16 k-points, bands at 38 k-points) to 2.0 min (60 atoms, 12 k-points, bands at 29 k-points) on 16 vCPUs, summing to 3.6 min.", "r²SCAN single point with band energies, 2 runs (12 atoms, bands at 1 k-point): 7 s (32 k-points) and 9 s (4×4×4 k-mesh) on 4 vCPUs (AMD EPYC).", "HSE06 single point with band energies (12 atoms, 32 k-points, bands at 4 k-points): 9 s on 16 vCPUs (AMD EPYC).", "HSE06 single point, 3 runs (cell with vacuum): from 3.1 min (24 atoms, 9 k-points) to 22 min (48 atoms, 4 k-points) on 16 vCPUs (AMD EPYC), summing to 31 min.", "Together these used 14 vCPU-hours.", "These runs were for 3 cuts of its faces together."]}}